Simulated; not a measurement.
{"formula": "BaMgTe2", "space_group": "Pnma", "property": "lattice thermal conductivity", "of": {"temperature_K": 600}, "method": {"name": "the phonons' Boltzmann equation with three-phonon, four-phonon and isotope scattering, and wave-like tunnelling between branches, on forces from r²SCAN+rVV10", "program": "The DFT code, phono3py 4.13 and FourPhonon 1.3, with our own scripts for the force constants", "known_error": "In our tests near 300 K, some in PBEsol, crystals that were too anharmonic for this method or had imaginary modes came out at 0.3 to 4 times the measured value."}, "notes": ["The crystal is taken as perfectly ordered, and any mixing of its elements on one kind of site, as in a solid solution, would usually lower the conductivity, and greatly if their masses differ widely.", "An element's sites are numbered in the order in which the structure lists them.", "Wavevectors q are in the reciprocal axes of the conventional cell.", "The values leave out spin–orbit coupling.", "The remaining notes are on the crystal's structure and ground state.", "The gap in r²SCAN+rVV10 is typically 20 to 30% too narrow, by our tests.", "With spin–orbit coupling a gap in r²SCAN+rVV10 is usually too narrow, so it needn't be nearer the real one than the gap without."], "caution": "Some of these results are doubtful; see the notes after them.", "structure": {"cell": {"a": 8.009, "b": 4.632, "c": 14.987}, "sites": [["Ba", "4c", 0.1248, 0.25, 0.1408], ["Mg", "4c", 0.4112, 0.25, 0.8927], ["Te", "4c", 0.1259, 0.25, 0.7535], ["Te", "4c", 0.2201, 0.25, 0.4765]], "relaxed_in": "r²SCAN+rVV10", "starting_structure": "a calculated one from the Alexandria database"}, "values": {"conductivity_W_per_m_K": null}, "ground_state": {"method": "r²SCAN+rVV10", "program": "dft", "energy_above_hull_meV_per_atom": 37, "magnetic_order": "none"}, "notes_on_the_results": {"notes": ["The conductivity isn't settled, since in displacements as large as thermal motion's at 600 K the cubic forces are 31.4% of the harmonic ones, and we trust force constants of the lattice at rest only up to 30%. The fitted force constants give no imaginary phonon.", "Its phonons' widths are on average 42.5% of their frequencies, counting none as over 100%, where we trust this perturbation theory only up to 8%. Without four-phonon scattering, whose calculated rates are unsure once they are so high, the mean width would be 13.6%. The solution itself came to 0.30 W/(m K), as a mean over directions. That and the figures below may be far off, and count as no values. In our tests, crystals that were too anharmonic mostly came out at 0.4 to 0.9 times their measured conductivities, but CuI at 4 times. The force constants were fitted to the forces in 86 randomly displaced supercells, with Born charges found by perturbation theory with r²SCAN.", "By direction, the solution came to 0.29 W/(m K) along a, 0.36 along b and 0.24 along c.", "The heat capacity is 1.18 MJ/(m³ K). In displacements as large as classical thermal motion's, the cubic forces are 31% of the harmonic ones. The strongest bonds set that figure, which says little of a loosely held atom. Over all the modes, most of which carry little heat, the phonons' widths are on average 42.5% of their frequencies, and would be 13.6% without four-phonon scattering. Four-phonon collisions make 29% of the scattering of those that carry the heat.", "Half of the heat is carried by phonons below 28 cm⁻¹, and nine tenths below 126, in a spectrum that reaches 288 and whose widest gap runs from 166 to 210. Half is carried by free paths of over 3.5 nm, in modes that hold 0.76% of the heat capacity. Half is carried by phonons that are faster than 1.8 km/s, and half by those that live longer than 1.9 ps. These medians follow whichever modes still carry the heat, so more scattering can raise them.", "By frequency, in steps of 25 cm⁻¹ from zero, the shares of the heat are 41, 35, 7, 5, 2, 1, 0, 0, 2 and 3%, with 4% above 250. By branch, counted from the lowest at each wavevector, the first 6 carry 15, 28, 21, 4, 4 and 3%, and the other 42 together 25%.", "These are the 8 modes with the largest shares of the heat on this mesh of 455 wavevectors, each with its number of equivalent wavevectors, its frequency, speed and lifetime, and their joint share: branch 3 at q = (0, 1/13, 0), ×2, 19 cm⁻¹, 3.4 km/s, 14 ps, 7.2%; branch 2 at q = (0, 1/13, 0), ×2, 12 cm⁻¹, 2.1 km/s, 18 ps, 3.6%; branch 2 at q = (0, 0, 1/5), ×2, 9 cm⁻¹, 2.1 km/s, 25 ps, 3.5%; branch 2 at q = (1/7, 0, 0), ×2, 13 cm⁻¹, 2.1 km/s, 16 ps, 3.3%; branch 2 at q = (1/7, 0, 1/5), ×4, 15 cm⁻¹, 2.0 km/s, 9.2 ps, 2.8%; branch 1 at q = (0, 1/13, 0), ×2, 12 cm⁻¹, 2.1 km/s, 14 ps, 2.7%; branch 3 at q = (0, 1/13, 1/5), ×4, 25 cm⁻¹, 3.4 km/s, 2.5 ps, 2.0%; branch 3 at q = (1/7, 1/13, 0), ×4, 28 cm⁻¹, 3.3 km/s, 2.4 ps, 2.0%. The modes nearest Γ also stand for the longer waves that the mesh misses, so their shares, and those of the lowest frequencies, depend on the mesh. The four-phonon rates are sampled at random, so the lifetime and share of a mode that is scattered mostly that way can be far off.", "It would be 38% higher without four-phonon scattering, 1% higher with one isotope of each element, and the same by relaxation times, which treat every collision as resisting the flow. Tunnelling between modes gives 51% of it, or 0.15 W/(m K), which is left out of the shares of the heat above. Our own correction for the longest sound waves, which phono3py's mesh samples poorly, gives 7% of the conductivity. In grains of 100 nm, whose walls scatter every phonon, it is 0.28 W/(m K), or 93% as much. That includes 0.15 W/(m K) of tunnelling, which was calculated again with the walls' scattering added to the modes' widths. Of the heat in those grains, tunnelling aside, half is carried below 32 cm⁻¹ and nine tenths below 217, and the lowest three branches carry 60%. With tunnelling, the conductivity within such a grain is 0.28 W/(m K) along a, 0.33 along b and 0.23 along c. Tunnelling isn't calculated again for the mean values without four-phonon scattering and with one isotope of each element, but is held at 0.15 W/(m K).", "By the fitted force constants, the lowest optical mode at Γ is 32 cm⁻¹, moving the atoms mostly along a, with 54% of its kinetic energy on Ba and 43% on Te (41% on Te1); and the lowest mode of the waves that double the cell, at q = (0, 0, 1/2), is 20 cm⁻¹, moving the atoms mostly along a, with 59% of its kinetic energy on Te (32% on Te1 and 26% on Te2) and 35% on Ba. Under 40 cm⁻¹ the fit can be off by tens of cm⁻¹, and can hide a weak instability. A mode can be low because its atoms are heavy, so these shares needn't show which atom is held most loosely.", "At 600 K its phonons are strongly damped. Heat then also shifts their frequencies, which is left out, and can change the value by a third or more.", "A separate calculation of its harmonic spectrum, by frozen waves, found no imaginary mode at its own wavevectors."]}, "run_times": {"this_property": ["Drawing of randomly displaced supercells: 2 s on 4 vCPUs (AMD EPYC).", "r²SCAN+rVV10 single point, 55 runs: from 9 s (64 atoms, 2 k-points) to 52 s (80 atoms, 2×2×2 k-mesh) on 16 vCPUs, summing to 19 min.", "r²SCAN+rVV10 single point, 12 runs: from 3 s (64 atoms, 4 k-points) to 4 s (80 atoms, 4 k-points) on one H100 GPU, summing to 40 s.", "r²SCAN+rVV10 single point, 23 runs: from 23 s (64 atoms, 2 k-points) to 1.9 min (80 atoms, 2 k-points) on 4 vCPUs, summing to 19 min.", "r²SCAN DFPT permittivity and Born charges with their ground state (16 atoms, 30 k-points, further k-points of its own for the field's response): 3.6 min on 4 vCPUs (AMD EPYC 9R45).", "phono3py and FourPhonon, phonon Boltzmann transport with three-phonon scattering and randomly sampled four-phonon processes, after a fit of force constants to given forces (16 atoms, 455 three-phonon q-points): 3.7 min on 16 vCPUs (AMD EPYC).", "Together these used 7.5 vCPU-hours and 40 s of an H100."]}}